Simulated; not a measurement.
{"formula": "TiCl4", "space_group": "P2_1/c", "property": "relaxed structure and ground state", "method": {"name": "PBEsol", "program": "VASP 6.6.1", "in_general": "The crystal is relaxed with density functional theory in VASP, a plane-wave PAW code, using PBEsol, a GGA functional, with spin. DFT starts from a learned potential's guess (PET-MAD or PET-OMat) where that lies near the starting structure, and from the starting structure too where the guess goes far. A few collinear magnetic orders are tried wherever a moment survives, and the relaxation keeps the starting symmetry unless such an order lowers it. All this is at 0 K, for perfectly ordered crystals, without zero-point energy, spin–orbit coupling, a Hubbard U or long-range dispersion forces. VASP gives the energies, forces and stresses, and our own optimiser moves the atoms and the cell, with the stress corrected for the finite cutoff."}, "structure": {"cell": {"a": 10.148, "b": 6.783, "c": 10.155, "beta": 102.27}, "sites": [["Ti", "4e", 0.2503, 0.0755, 0.366], ["Cl", "4e", 0.0775, 0.074, 0.1988], ["Cl", "4e", 0.1981, 0.5738, 0.0364], ["Cl", "4e", 0.3075, 0.1229, 0.9203], ["Cl", "4e", 0.4165, 0.5761, 0.8067]], "relaxed_in": "PBEsol", "starting_structure": "a measured one from the Crystallography Open Database", "before_relaxation": {"space_group": "P2_1/c", "cell": {"a": 9.67, "b": 6.474, "c": 9.682, "beta": 102.17}, "sites": [["Ti", "4e", 0.2491, 0.0767, 0.3667], ["Cl", "4e", 0.0686, 0.0749, 0.1911], ["Cl", "4e", 0.1932, 0.5797, 0.0447], ["Cl", "4e", 0.3102, 0.1077, 0.9235], ["Cl", "4e", 0.4228, 0.5833, 0.8043]]}}, "values": {"volume_Å3_per_atom": 34.15, "density_g_per_cm3": 1.84, "formation_energy_eV_per_atom": -1.617, "band_gap_eV": 3.46, "least_direct_gap_eV": 3.48, "magnetic_order": "none"}, "measured": ["Measured at 150 K: a = 9.670 Å, b = 6.474 Å, c = 9.682 Å and β = 102.17° (Dawson et al., Acta Crystallographica E, 2002; COD 2201249). The relaxed volume is 15.3% larger. In the measured cell, the relaxed fractional coordinates put every atom within 0.11 Å of its measured place."], "notes_on_the_results": {"notes": ["Relaxed TiCl₄: space group P2_1/c, 20 atoms in the primitive cell, 34.15 Å³ per atom, 1.84 g/cm³", "Neighbours: Ti has 4 Cl at 2.17 Å [TiCl₄ tetrahedron]. Cl1 has 1 Ti at 2.17 Å. Cl2 has 1 Ti at 2.17 Å. Cl3 has 1 Ti at 2.17 Å. Cl4 has 1 Ti at 2.17 Å.", "The strongest bonds, judged by their lengths, form separate TiCl₄ groups, and the shortest contact between those is Cl–Cl at 3.94 Å.", "Formation energy: −1.617 eV per atom, from ω-Ti (space group P6/mmm; PBEsol puts this form 14 meV per atom lower than hcp Ti) and Cl₂ molecules.", "Magnetism: no moments survive from a start with parallel spins.", "Band gap (PBEsol): 3.46 eV, indirect, from the zone-boundary point k = (0.5, 0, 0) to the zone-boundary point k = (0, 0.5, 0.5). The least direct gap is 3.48 eV, at the zone-boundary point k = (0, 0.5, 0.5). Here k is in the reciprocal axes of the conventional cell."]}, "run_times": {"this_calculation": ["VASP, PBEsol single point (20 atoms, 12 k-points, spin-polarised, light settings): 57 s on 32 vCPUs (Intel Xeon).", "The learned potential PET-OMat, finite-difference Hessian to precondition DFT's relaxation, 2 runs (20 atoms): 10 to 12 s each on 4 vCPUs (AMD EPYC).", "VASP, PBEsol relaxation, 2 runs (20 atoms): 4.4 min (12 k-points, 4 steps) and 10 min (32 k-points, 5 steps) on 32 vCPUs.", "VASP, PBEsol single point with band energies (20 atoms, 18 k-points, bands at 98 k-points): 5.5 min on 32 vCPUs (AMD EPYC).", "Together these used 11 vCPU-hours."]}}